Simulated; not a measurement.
{"formula": "Fr3TiCl6", "space_group": "C2/c", "property": "electric field gradients and quadrupole couplings", "method": {"name": "r²SCAN+U+rVV10 (U = 1.4 eV on Ti)", "program": "dft", "known_error": "In our tests on 74 crystals, none a known magnet or with a U, 83 quadrupole couplings lay typically 10% from the measured ones, but small ones can be far off, and in four salts with nearly degenerate d orbitals Fe's Mössbauer splittings were mostly 1.6 to 3 times too large."}, "notes": ["The gradients are for atoms at rest. Vzz is the tensor's principal value of largest size. A coupling is the size of eQVzz/h, for the isotope's tabulated quadrupole moment Q (Stone, IAEA, INDC(NDS)-0833, 2021). A site's number counts its element's sites in the structure's order.", "We haven't compared a gradient at Fr1 and Fr2 with measurement, so the known error doesn't cover it.", "The gradients are those of the magnetic state, whose order, uneven filling of the orbitals or slight distortion can give a site a gradient or an asymmetry that the structure's symmetry forbids. Where it makes a site's atoms differ, the largest is given. An NQR line leaves out the hyperfine field of that order, which would split it.", "The values leave out spin–orbit coupling.", "The remaining notes are on the crystal's structure and ground state.", "The crystal's structure is within 0.1 Å of space group R-3c.", "Nearly all the compounds of Fr from which the hull is built are copies of like elements' compounds, so a missing competing phase is likelier than usual.", "In our tests on five chlorides and bromides, the gap in r²SCAN with a U was up to 1.5 eV too narrow.", "r²SCAN+U+rVV10 can choose the wrong magnetic order, or give one to a crystal that really has none.", "A U can give moments to a compound with one d electron that really has none, as it does the metal SrVO₃, and VO₂, whose ions really pair.", "With a U, an order of the d orbitals can distort a crystal far more than it really does."], "caution": "The crystal's structure or ground state is in some doubt; see the notes after the results.", "values": {"sites": {"Fr1": {"Vzz_1e21_V_per_m2": -14.4, "asymmetry": 0.51}, "Fr2": {"Vzz_1e21_V_per_m2": -13.9, "asymmetry": 0.57}, "Ti": {"Vzz_1e21_V_per_m2": 8.82, "asymmetry": 0.08, "isotope": "49Ti", "quadrupole_coupling_size_MHz": 52.6, "highest_NQR_line_MHz": 11.3}, "Cl1": {"Vzz_1e21_V_per_m2": 7.56, "asymmetry": 0.27, "Vzz_axis": "towards a neighbouring Ti", "isotope": "35Cl", "quadrupole_coupling_size_MHz": 14.9, "highest_NQR_line_MHz": 7.55}, "Cl2": {"Vzz_1e21_V_per_m2": 7.49, "asymmetry": 0.2, "Vzz_axis": "towards a neighbouring Ti", "isotope": "35Cl", "quadrupole_coupling_size_MHz": 14.8, "highest_NQR_line_MHz": 7.45}, "Cl3": {"Vzz_1e21_V_per_m2": 7.44, "asymmetry": 0.13, "Vzz_axis": "towards a neighbouring Ti", "isotope": "35Cl", "quadrupole_coupling_size_MHz": 14.7, "highest_NQR_line_MHz": 7.37}}}, "structure": {"cell": {"a": 13.108, "b": 12.649, "c": 9.125, "beta": 92.39}, "sites": [["Fr", "4e", 0, 0.5942, 0.25], ["Fr", "8f", 0.1729, 0.0778, 0.5956], ["Ti", "4c", 0.25, 0.25, 0], ["Cl", "8f", 0.0857, 0.1666, 0.9357], ["Cl", "8f", 0.1576, 0.4061, 0.0798], ["Cl", "8f", 0.2435, 0.176, 0.2501]], "relaxed_in": "r²SCAN+U+rVV10 (U = 1.4 eV on Ti)", "starting_structure": "a guess, made by putting other elements into another crystal's structure, with its cell estimated from like compounds, by learned potentials and a fit to DFT's volumes"}, "ground_state": {"method": "r²SCAN+U+rVV10", "program": "dft", "energy_above_hull_meV_per_atom": 25, "magnetic_order": "ferromagnetic", "kind_of_order_is_decided_in_this_method": false}, "notes_on_the_results": {"notes": ["By Löwdin's projections, Cl1's p orbital along the axis of Vzz holds 1.79 electrons, and the two across it 1.93 each on average; Cl2's p orbital along the axis of Vzz holds 1.79 electrons, and the two across it 1.93 each on average; Cl3's p orbital along the axis of Vzz holds 1.80 electrons, and the two across it 1.93 each on average. These counts move charge from anions to cations, so they compare only between sites with like neighbours, and to about 0.03 electron. In our tests an imbalance of under 0.2 electron followed the gradient poorly.", "The remaining notes are on the crystal's structure and ground state.", "The crystal's relaxation began in space group R-3c with 20 atoms in the primitive cell, and didn't keep that symmetry.", "The magnetic order is undecided, since the lowest states are too close to rank with confidence. The spins lie 7.8 Å or more apart and hardly couple, so they would be paramagnetic at all but the lowest temperatures.", "The electrons with a U may settle in several states, and this is the lowest that a search found in this cell."]}, "run_times": {"this_property": ["r²SCAN+U+rVV10 single point with electric field gradients (20 atoms, 48 k-points, spin-polarised): 53 s on 16 vCPUs (Intel Xeon).", "r²SCAN+U+rVV10 single point (20 atoms, 48 k-points, spin-polarised): 83 s on 16 vCPUs (Intel Xeon).", "Together these used 36 vCPU-minutes."]}}